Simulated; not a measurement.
{"formula": "Rb2KCd2Cl7", "space_group": "I4/mmm", "property": "spin–orbit splittings at the band edges", "method": {"name": "r²SCAN with spin–orbit coupling", "program": "dft", "known_error": "In our tests on 11 semiconductors with no atom heavier than tellurium, r²SCAN's split-off energies were typically 5% under the measured ones (in Carrier and Wei, arXiv:cond-mat/0403409), while its gaps are usually too narrow, and its spin splittings have had only one test against measurement (Sakano et al., arXiv:1205.3005)."}, "notes": ["The bands, and so the gap, were made self-consistent with spin–orbit coupling, with no atom moved.", "The crystal has an inversion, which with time reversal keeps every level twofold, so no band's spins are split.", "Coordinates of k are in the reciprocal axes of the conventional cell.", "The remaining notes are on the crystal's structure and ground state.", "The gap of a halide in r²SCAN+rVV10 is typically 25 to 35% too narrow, by our tests."], "structure": {"cell": {"a": 5.167, "c": 26.185}, "sites": [["Rb", "4e", 0, 0, 0.1794], ["K", "2a", 0, 0, 0], ["Cd", "4e", 0, 0, 0.3999], ["Cl", "2b", 0, 0, 0.5], ["Cl", "4e", 0, 0, 0.3023], ["Cl", "8g", 0, 0.5, 0.0936]], "relaxed_in": "r²SCAN+rVV10", "starting_structure": "a calculated one from the Alexandria database"}, "values": {"r²SCAN_gap_without_the_coupling_eV": 3.24, "r²SCAN_gap_with_the_coupling_eV": 3.24, "valence_top_at": "near k = (0.49, 0.06, 0.04)", "conduction_bottom_at": "Γ", "valence_spin_splitting_meV": 0, "valence_spin_splitting_coefficient_α_eV_Å": 0, "conduction_spin_splitting_meV": 0, "conduction_spin_splitting_coefficient_α_eV_Å": 0}, "ground_state": {"method": "r²SCAN+rVV10", "program": "dft", "energy_above_hull_meV_per_atom": 34, "magnetic_order": "none"}, "notes_on_the_results": {"notes": ["Without the coupling, neither edge is a threefold level that lies clear of the other bands, so no split-off energy is given."]}, "run_times": {"this_property": ["r²SCAN single point, 2 runs (12 atoms): 7 s (25 k-points) and 11 s (100 k-points) on 4 vCPUs (Intel Xeon).", "r²SCAN single point with band energies, 2 runs (12 atoms, 25 k-points): 8 s (bands at 24 k-points) and 9 s (bands at 32 k-points) on 4 vCPUs (AMD EPYC).", "r²SCAN+SOC single point with band energies (12 atoms, 25 k-points, with a search for the band edges over many further k-points): 24 s on 16 vCPUs (AMD EPYC).", "Together these used 8.7 vCPU-minutes."]}}